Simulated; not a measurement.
{"formula": "AlNbO4", "space_group": "P2/c", "property": "orbital make-up of the electronic states", "method": {"name": "r²SCAN, with Löwdin's projections of the states", "program": "our DFT code", "known_error": "In our tests on 61 crystals, our DFT code and VASP agreed within 0.05 eV on a centre and 1 point on a share nine times in ten, but another choice of orbitals often changes a share by 10 to 60% of itself, and typically moves a centre by 0.1 eV, or by 0.3 for an early metal's d and 0.7 for a metal's p."}, "notes": ["Our DFT code projects the states on free atoms' orbitals, made orthogonal by Löwdin's method, and our own script averages over energy, so counts and shares are approximate.", "A shell's centre is the mean energy of the middle 80% of its filled states, over all its element's atoms, and its marks are the means around their 10% and 90% points. Its count includes its share of the bonds, so a formally empty shell has one too.", "What a shell has below the lowest energy that is counted, as in the 2s bands of N, O and F, is left out, so its count can be short.", "Energies are from the valence-band top, and states are counted down to −12 eV. A shell may have gaps between its marks, so its centre is a mean and needn't be a level. Weight in a distant band can pull a mark far out, and the centre too.", "The shares of the highest filled and the lowest empty state are means over any states that are degenerate with them. Those within 0.3 eV can differ, since a flatter band nearby can outweigh that state.", "The rest of the states lies in shells that aren't named, such as most elements' outer s, or in no orbital, as between the atoms. Most metals' empty p shells aren't projected on, so their neighbours' counts and shares take in part of that weight.", "The remaining notes are on the crystal's structure and ground state.", "In a wide-gap oxide of Ti, V, Nb, Ta, Mo or W, the gap in r²SCAN is typically 0 to 15% below the measured edge of absorption, by our tests."], "structure": {"cell": {"a": 4.542, "b": 5.45, "c": 4.867, "beta": 91.88}, "sites": [["Al", "2e", 0, 0.1572, 0.25], ["Nb", "2f", 0.5, 0.6894, 0.25], ["O", "4g", 0.2227, 0.11, 0.9299], ["O", "4g", 0.2665, 0.3817, 0.4137]], "relaxed_in": "r²SCAN", "starting_structure": "a calculated one from the Alexandria database"}, "values": {"filled_shells": {"Al 3p": {"electrons_per_atom": 0.6, "centre_eV": -4.01, "lower_mark_eV": -5.4, "upper_mark_eV": -1.8}, "Nb 4d": {"electrons_per_atom": 2.5, "centre_eV": -3.8, "lower_mark_eV": -5.7, "upper_mark_eV": -1.5}, "O 2p": {"electrons_per_atom": 5.0, "centre_eV": -2.52, "lower_mark_eV": -5.2, "upper_mark_eV": -0.5}}, "shares_within_0.3_eV_of_the_valence_band_top_percent": {"O 2p": 96, "Nb 4d": 2, "the rest": 1}, "shares_within_0.3_eV_of_the_conduction_band_bottom_percent": {"Nb 4d": 74, "O 2p": 17, "Al 3p": 1, "the rest": 7}, "shares_of_the_highest_filled_state_percent": {"O 2p": 97, "Nb 4d": 1, "the rest": 1}, "shares_of_the_lowest_empty_state_percent": {"Nb 4d": 71, "O 2p": 19, "Al 3p": 1, "the rest": 9}}, "ground_state": {"method": "r²SCAN", "program": "our DFT code", "energy_above_hull_meV_per_atom": 15, "magnetic_order": "none"}, "notes_on_the_results": {"notes": ["The remaining notes are on the crystal's structure and ground state.", "The crystal lies 15 meV per atom above another structure of this formula, one from the Materials Project in space group C2/m."]}, "run_times": {"this_property": ["Our DFT code, r²SCAN single point with density of states (12 atoms, 150 k-points, 1,440-point k-mesh for the density of states): 17 s on 16 vCPUs (AMD EPYC)."]}}